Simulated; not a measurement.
{"formula": "Cs2AlP3O10", "space_group": "P2_1/c", "property": "lattice thermal conductivity", "of": {"temperature_K": 300}, "method": {"name": "the phonons' Boltzmann equation with three-phonon, four-phonon and isotope scattering, and wave-like tunnelling between branches, on forces from r²SCAN", "program": "The DFT code, phono3py 4.13 and FourPhonon 1.3, with our own scripts for the force constants", "known_error": "In our test of r²SCAN near 300 K on 44 crystals that are bonded in three dimensions, it lay typically 13% above single crystals' measured values and 50% above polycrystals', and one in ten was off by a factor of 2."}, "notes": ["The conductivity is a mean over directions, for the perfect lattice as it is at 0 K, whether or not that survives to this temperature.", "The force constants were fitted to the forces in 70 randomly displaced supercells, with Born charges found by perturbation theory with r²SCAN.", "The strongest bonds set the cubic forces' share, which says little of a loosely held atom.", "The carriers' medians are weighted by the heat that each mode carries, and that of the free path needn't be the product of the other two. These medians follow whichever modes still carry the heat, so more scattering can raise them.", "The carriers' speed along a direction is only its part that way, and the figures that name no direction are of the mean.", "Branches are counted from the lowest at each wavevector.", "The phonons' mesh has 75 wavevectors, and a listed mode's share of the heat is that of all its equivalent wavevectors together. The modes nearest Γ also stand for the longer waves that the mesh misses, so their shares, and those of the lowest frequencies, depend on the mesh. The four-phonon rates are sampled at random, so the lifetime and share of a mode that is scattered mostly that way can be far off.", "Tunnelling between branches is in the conductivity, and is left out of the shares of the heat and of the medians.", "An element's sites are numbered in the order in which the structure lists them.", "Wavevectors q are in the reciprocal axes of the conventional cell.", "The remaining notes are on the crystal's structure and ground state.", "The gap in r²SCAN is typically 20 to 30% too narrow, by our tests."], "values": {"conductivity_W_per_m_K": 0.68, "conductivity_by_axis_W_per_m_K": {"a": 0.44, "b": 0.68, "c": 0.93}, "isotopically_pure_conductivity_W_per_m_K": 0.68, "conductivity_in_100_nm_grains_W_per_m_K": 0.64, "conductivity_by_axis_within_one_100_nm_grain_W_per_m_K": {"a": 0.42, "b": 0.63, "c": 0.87}, "frequency_below_which_heat_is_carried_in_100_nm_grains_cm-1": {"50%": 41, "90%": 326}, "percent_of_heat_by_the_lowest_three_branches_in_100_nm_grains": 48, "lattice_thermal_diffusivity_mm2_per_s": 0.41, "isochoric_heat_capacity_MJ_per_m3_K": 1.67, "heat_carriers": {"median_free_path_nm": 6.2, "median_speed_km_per_s": 1.6, "median_lifetime_ps": 4.4, "percent_of_heat_capacity_that_carries_half_the_heat": 0.9}, "heat_carriers_along_the_best_direction": {"median_speed_km_per_s": 1.4, "median_lifetime_ps": 3.6, "percent_of_heat_capacity_that_carries_half_the_heat": 1.0}, "heat_carriers_along_the_worst_direction": {"median_speed_km_per_s": 1.3, "median_lifetime_ps": 7.8, "percent_of_heat_capacity_that_carries_half_the_heat": 0.19}, "frequency_below_which_heat_is_carried_cm-1": {"50%": 33, "90%": 297}, "percent_of_heat_by_frequency_cm-1": {"0 to 50": 62, "50 to 100": 9, "100 to 150": 5, "150 to 200": 8, "200 to 250": 3, "250 to 300": 4, "300 to 350": 2, "350 to 400": 2, "400 to 450": 1, "over 450": 5}, "percent_of_heat_by_branch": {"1": 24, "2": 20, "3": 10, "4": 1, "5": 1, "6": 1, "7 to 192": 43}, "modes_that_carry_the_most_heat": [{"branch": 1, "at": "q = (0, 0, 1/5)", "equivalent_wavevectors": 2, "frequency_cm-1": 16, "speed_km_per_s": 2.3, "lifetime_ps": 20, "percent_of_heat": 4.7}, {"branch": 1, "at": "q = (0, 1/5, 0)", "equivalent_wavevectors": 2, "frequency_cm-1": 16, "speed_km_per_s": 1.9, "lifetime_ps": 25, "percent_of_heat": 4.1}, {"branch": 3, "at": "q = (0, 0, 1/5)", "equivalent_wavevectors": 2, "frequency_cm-1": 33, "speed_km_per_s": 3.5, "lifetime_ps": 6.7, "percent_of_heat": 3.5}, {"branch": 2, "at": "q = (0, 1/5, 1/5)", "equivalent_wavevectors": 4, "frequency_cm-1": 25, "speed_km_per_s": 2.3, "lifetime_ps": 7.5, "percent_of_heat": 3.2}, {"branch": 3, "at": "q = (0, 1/5, 0)", "equivalent_wavevectors": 2, "frequency_cm-1": 24, "speed_km_per_s": 2.9, "lifetime_ps": 8.3, "percent_of_heat": 3.2}, {"branch": 2, "at": "q = (0, 1/5, 0)", "equivalent_wavevectors": 2, "frequency_cm-1": 18, "speed_km_per_s": 2.2, "lifetime_ps": 14, "percent_of_heat": 3.0}, {"branch": 2, "at": "q = (1/3, 1/5, 0)", "equivalent_wavevectors": 4, "frequency_cm-1": 28, "speed_km_per_s": 2.1, "lifetime_ps": 7.0, "percent_of_heat": 2.9}, {"branch": 2, "at": "q = (0, 0, 1/5)", "equivalent_wavevectors": 2, "frequency_cm-1": 18, "speed_km_per_s": 2.4, "lifetime_ps": 9.5, "percent_of_heat": 2.4}], "heat_capacity_weighted_anharmonic_linewidth_percent_of_frequency": 3.2, "cubic_forces_at_classical_thermal_displacements_percent_of_harmonic": 13, "four_phonon_percent_of_heat_carrying_phonons_scattering": 19, "tunnelling_percent_of_conductivity": 42}, "structure": {"cell": {"a": 12.343, "b": 9.024, "c": 9.446, "beta": 94.89}, "sites": [["Cs", "4e", 0.0409, 0.1078, 0.24], ["Cs", "4e", 0.3549, 0.1218, 0.9968], ["Al", "4e", 0.3527, 0.6493, 0.8545], ["P", "4e", 0.1957, 0.7108, 0.5662], ["P", "4e", 0.2406, 0.0304, 0.5757], ["P", "4e", 0.4515, 0.5827, 0.1778], ["O", "4e", 0.0829, 0.6513, 0.5497], ["O", "4e", 0.1749, 0.161, 0.6079], ["O", "4e", 0.1823, 0.6163, 0.1205], ["O", "4e", 0.2522, 0.7205, 0.4294], ["O", "4e", 0.2687, 0.6353, 0.6824], ["O", "4e", 0.2723, 0.0146, 0.4255], ["O", "4e", 0.3515, 0.0362, 0.6782], ["O", "4e", 0.4361, 0.6899, 0.2978], ["O", "4e", 0.4437, 0.6531, 0.0323], ["O", "4e", 0.4483, 0.5089, 0.7828]], "relaxed_in": "r²SCAN", "starting_structure": "a measured one from the Crystallography Open Database"}, "ground_state": {"method": "r²SCAN", "program": "dft", "energy_above_hull_meV_per_atom": 0, "magnetic_order": "none"}, "notes_on_the_results": {"notes": ["The conductivity would be 18% higher without four-phonon scattering, and unchanged in the relaxation-time approximation.", "Our own correction for the longest sound waves, which phono3py's mesh samples poorly, gives 10% of the conductivity.", "The grains' walls are taken to scatter every phonon. The conductivity in grains includes 0.29 W/(m K) of tunnelling, which was calculated again with the walls' scattering added to the modes' widths. The values by axis within one grain include tunnelling.", "Tunnelling isn't calculated again for the mean values without four-phonon scattering and with one isotope of each element, but is held at 0.29 W/(m K).", "By the fitted force constants, the lowest optical mode at Γ is 36 cm⁻¹, with 53% of its kinetic energy on Cs (43% on Cs2 and 10% on Cs1), 36% on O (10% on O1) and 10% on P; and the lowest mode of the waves that double the cell, at q = (1/2, 0, 0), is 22 cm⁻¹, moving the atoms mostly along b, with 46% of its kinetic energy on Cs (37% on Cs2), 31% on O and 18% on P. Under 40 cm⁻¹ the fit can be off by tens of cm⁻¹, and can hide a weak instability. A mode can be low because its atoms are heavy, so these shares needn't show which atom is held most loosely.", "A separate calculation of its harmonic spectrum, by frozen waves, found no imaginary mode at its own wavevectors."]}, "run_times": {"this_property": ["Drawing of randomly displaced supercells: 12 s on 4 vCPUs (AMD EPYC).", "r²SCAN single point, 74 runs: from 9 s (192 atoms, 1 k-point) to 72 s (320 atoms, 4 k-points) on 16 vCPUs (AMD EPYC), summing to 31 min.", "r²SCAN DFPT permittivity and Born charges with their ground state (64 atoms, 12 k-points, further k-points of its own for the field's response): 45 s on 16 vCPUs (AMD EPYC).", "phono3py and FourPhonon, phonon Boltzmann transport with three-phonon scattering and randomly sampled four-phonon processes, after a fit of force constants to given forces (64 atoms, 75 three-phonon q-points): 30 min on 32 vCPUs (AMD EPYC).", "Together these used 24 vCPU-hours."]}}